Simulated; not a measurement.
{"formula": "Sc3GaAl3", "space_group": "Imm2", "property": "plasma frequency and Fermi velocity", "method": {"name": "r²SCAN", "program": "The DFT code and BoltzTraP2 26.3.1", "known_error": "In our tests on 28 metals, its plasma frequencies missed the measured ones by 13% in the median and were mostly too high, most of all in the magnets Fe and FeSn, at 1.7 and 2.6 times the measured."}, "notes": ["BoltzTraP2 interpolated the bands from 686 irreducible k-points. The sums over the Fermi surface are at 300 K, without spin–orbit coupling. The plasma frequency is Drude's, unscreened. All electrons are taken to have one mean free path λ, which isn't calculated. Correlations that make electrons heavier are left out.", "These are the figures of the magnetic order that is given, and can change much with that order.", "The remaining notes are on the crystal's structure and ground state.", "r²SCAN can give a metal moments that are too large, or that the real one lacks, and can choose the wrong order."], "caution": "The crystal's structure or ground state is in some doubt; see the notes after the results.", "values": {"plasma_frequency_eV": 3.77, "rms_fermi_velocity_1e5_m_per_s": 4.57, "resistivity_times_mean_free_path_1e-16_ohm_m2": 17.1, "lowest_plasma_frequency_eV": 2.66, "highest_plasma_frequency_eV": 5.05, "resistivity_times_mean_free_path_along_best_axis_1e-16_ohm_m2": 10.3, "resistivity_times_mean_free_path_along_worst_axis_1e-16_ohm_m2": 31.0, "spin_polarisation_of_current_percent": 21}, "structure": {"cell": {"a": 3.295, "b": 4.341, "c": 18.678}, "sites": [["Sc", "2a", 0, 0, 0], ["Sc", "2a", 0, 0, 0.396], ["Sc", "2b", 0, 0.5, 0.1966], ["Ga", "2b", 0, 0.5, 0.63], ["Al", "2a", 0, 0, 0.5556], ["Al", "2a", 0, 0, 0.8395], ["Al", "2b", 0, 0.5, 0.7642]], "relaxed_in": "r²SCAN", "starting_structure": "a calculated one from the Alexandria database"}, "ground_state": {"method": "r²SCAN", "program": "dft", "energy_above_hull_meV_per_atom": 65, "magnetic_order": "ferromagnetic", "kind_of_order_is_decided_in_this_method": false}, "notes_on_the_results": {"notes": ["The plasma frequency is 5.05 eV along a, 3.19 along b and 2.66 along c, with a root mean square of 3.77.", "The resistivity times λ is 10.3 × 10⁻¹⁶ Ω m² along a, 21.5 along b and 31.0 along c, with a harmonic mean of 17.1.", "The mean plasma frequency is 2.93 eV for the majority spin and 2.38 eV for the minority spin, which add in squares. In these sums the two spins have 0.31 and 0.19 states per eV and atom, with root-mean-square velocities of 4.49 and 4.70 × 10⁵ m/s. With one relaxation time, the current's spin polarisation is 21%, in favour of the majority spin.", "The remaining notes are on the crystal's structure and ground state.", "The magnetic order is undecided, since the lowest states are too close to rank with confidence."]}, "run_times": {"this_property": ["r²SCAN single point with band energies, 5 runs (7 atoms, 720 k-points, spin-polarised): from 15 s (bands at 120 k-points) to 28 s (bands at 320 k-points) on 16 vCPUs (AMD EPYC), summing to 1.9 min.", "BoltzTraP2, band interpolation and Boltzmann transport, 3 runs (7 atoms, 13 bands): from 8 s (120 irreducible k-points) to 13 s (282 irreducible k-points) on 4 vCPUs (Intel Xeon), summing to 31 s.", "Together these used 33 vCPU-minutes."]}}